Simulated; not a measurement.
{"formula": "Ni3Pt2Cu2", "space_group": "C2/m", "property": "plasma frequency and Fermi velocity", "method": {"name": "r²SCAN", "program": "The DFT code and BoltzTraP2 26.3.1", "known_error": "In our tests on 28 metals, its plasma frequencies missed the measured ones by 13% in the median and were mostly too high, most of all in the magnets Fe and FeSn, at 1.7 and 2.6 times the measured."}, "notes": ["BoltzTraP2 interpolated the bands from 14929 irreducible k-points. The sums over the Fermi surface are at 300 K, without spin–orbit coupling. The plasma frequency is Drude's, unscreened. All electrons are taken to have one mean free path λ, which isn't calculated. Correlations that make electrons heavier are left out.", "These are the figures of the magnetic order that is given, and can change much with that order.", "The remaining notes are on the crystal's structure and ground state.", "r²SCAN can give a metal moments that are too large, or that the real one lacks, and can choose the wrong order."], "structure": {"cell": {"a": 8.105, "b": 3.725, "c": 5.777, "beta": 98.55}, "sites": [["Ni", "2a", 0, 0, 0], ["Ni", "4i", 0.429, 0, 0.292], ["Pt", "4i", 0.2875, 0, 0.8496], ["Cu", "4i", 0.1369, 0, 0.4279]], "relaxed_in": "r²SCAN", "starting_structure": "a calculated one from the Alexandria database"}, "values": {"plasma_frequency_eV": 4.66, "rms_fermi_velocity_1e5_m_per_s": 3.33, "resistivity_times_mean_free_path_1e-16_ohm_m2": 10.2, "lowest_plasma_frequency_eV": 4.54, "highest_plasma_frequency_eV": 4.88, "resistivity_times_mean_free_path_along_best_axis_1e-16_ohm_m2": 9.34, "resistivity_times_mean_free_path_along_worst_axis_1e-16_ohm_m2": 11.5, "spin_polarisation_of_current_percent": 48}, "ground_state": {"method": "r²SCAN", "program": "dft", "energy_above_hull_meV_per_atom": 68, "magnetic_order": "ferromagnetic"}, "notes_on_the_results": {"notes": ["The plasma frequency is 4.88 eV at 11° from a, 4.55 along b and 4.54 at 11° from the normal to the ab plane, with a root mean square of 4.66.", "The resistivity times λ is 9.34 × 10⁻¹⁶ Ω m² at 15° from a, 9.95 along b and 11.5 at 15° from the normal to the ab plane, with a harmonic mean of 10.2.", "The mean plasma frequency is 4.01 eV for the majority spin and 2.38 eV for the minority spin, which add in squares. In these sums the two spins have 0.14 and 0.78 states per eV and atom, with root-mean-square velocities of 7.27 and 1.85 × 10⁵ m/s. With one relaxation time, the current's spin polarisation is 48%, in favour of the majority spin."]}, "run_times": {"this_property": ["r²SCAN single point with band energies, 49 runs (7 atoms, 1,296 k-points, spin-polarised): from 17 s to 42 s (both of those: bands at 533 k-points) on 16 vCPUs (AMD EPYC), summing to 23 min.", "BoltzTraP2, band interpolation and Boltzmann transport, 3 runs (7 atoms, 13 bands): from 19 s (239 irreducible k-points) to 45 s (1,796 irreducible k-points) on 4 vCPUs (AMD EPYC), summing to 86 s.", "BoltzTraP2, band interpolation and Boltzmann transport, 2 runs (7 atoms, 13 bands): 95 s (5,330 irreducible k-points) and 11 min (14,929 irreducible k-points) on 32 vCPUs (Intel Xeon).", "Together these used 13 vCPU-hours."]}}